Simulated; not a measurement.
{"reaction": "Cr(CO)5(NMe3) → Cr(CO)4(NMe3) + CO", "what": "Loss of CO from pentacarbonyl(trimethylamine)chromium as a neutral molecule, in the gas", "ligands": {"CO": "carbonyl", "NMe3": "trimethylamine"}, "about": "Each species is calculated as one uncharged molecule in vacuum, in its lowest form found, whatever its form in a real solid, liquid or vapour. Molecules are chosen to fill series, and some have never been made.", "series": ["Loss of CO from M(CO)5(NMe3) as a neutral molecule, in the gas", "Loss of CO from Cr(CO)5Z (Z neutral) as a neutral molecule, in the gas"], "method": {"program": "The DFT code, in Gaussian basis sets, with all electrons and scalar relativity (X2C).", "structures": "Shapes, conformers and spins were searched with the learned potential OrbMol-v2. The lowest few of each spin were then relaxed in PBE0-D3(BJ), which also gave the harmonic vibrations. That used x2c-TZVPPall on C and H, and the energies' basis on other atoms.", "energies": "Single points on those structures, each with a search for lower electronic states, in x2c-TZVPPall (quadruple zeta from K on) with added diffuse functions, and with no counterpoise correction. Open shells are unrestricted, and so is a singlet where that lowers it. Each species has the spin that is lowest in ωB97M-V, which is the main method. ωB97M(2) is a double hybrid. Its second-order term can fail badly for a partly filled d shell, above all in the first row.", "CCSD(T)": "On restricted Hartree–Fock orbitals, in x2c-TZVPPall, plus MP2's change on going to x2c-QZVPPall with added diffuse functions. Hf to Hg instead have cc-pwCVTZ-PP and cc-pwCVQZ-PP, with core potentials. The valence is correlated, with any shells just under it, and the rest is frozen. It isn't extrapolated to a complete basis.", "thermal_terms": "An ideal gas at 1 bar, of rigid rotors with PBE0-D3(BJ)'s unscaled harmonic vibrations. The entropy of modes under about 100 cm⁻¹ is damped by Grimme's formula. Only one conformer counts, so entropies and free energies of floppy molecules are rough. All the methods share these terms, and the spin–orbit shift.", "charges_and_bond_orders": "Intrinsic charges and spin populations come from the DFT code's own form of intrinsic atomic orbitals, and bond orders are Wiberg–Mayer indices in similar orbitals.", "spin_orbit_coupling": "Only degenerate radicals' first-order lowering is counted, from their PBE0 orbitals, or for a free atom from the DFT code's built-in PBE atom."}, "check_against_measurements": "On 25 measured binding enthalpies of neutral ligands (mostly CO on transition metals, and amines and ethers on group 13), ωB97M-V is off by a mean of 13 kJ/mol (12%), and misses the marks that were set beforehand. Its changes between like molecules are 52% off, and 23 of the 27 clear ones have the right sign. The other methods' mean errors are PBE0-D3(BJ) 14% (a miss), r²SCAN-D4 17% (a miss), ωB97M(2) 27% (a miss), CCSD(T) 9.9% on 18. CCSD(T)'s leaves out 2 cases with a free Cu atom or opposed spins, withheld by a rule made after this check showed that such values can be far off.", "check_of_the_search": "Of 139 random reactions that were searched again, with 2.5 times the effort and other random starts, 0 of 263 species and 2 of 32 saddles came out over 4 kJ/mol lower. The largest fall in a barrier was 41 kJ/mol (13%). The reaction enthalpies moved by a mean of 0.1 kJ/mol (0.04%). That leaves out 1 whose repeat hadn't ended.", "doubts": ["Some of these results are doubtful; see the notes after them."], "products_less_reactants": {"enthalpy_at_298_K_kJ_per_mol": {"ωB97M-V": 134.0, "PBE0-D3(BJ)": 152.9, "r²SCAN-D4": 159.7, "ωB97M(2)": 150.9, "CCSD(T)": 141.7}, "agreement": "The 5 values agree on its sign. They span 26 kJ/mol, or 19% of ωB97M-V's.", "its_parts_kJ_per_mol": {"ωB97M-V electronic energy": 142.1, "spin–orbit shift": 0.0, "PBE0-D3(BJ) zero-point energy": -12.0, "heating to 298 K": 3.9}, "PBE0-D3(BJ)_entropy_at_298_K_J_per_mol_K": 156, "ωB97M-V_Gibbs_energy_at_1_bar_kJ_per_mol": {"298 K": 88, "500 K": 55, "700 K": 24}, "D3(BJ)_dispersion's_part_of_PBE0's_value_kJ_per_mol": 14.0}, "the_broken_bond_in_PBE0-D3(BJ)": {"ligand": "CO", "distances_Å": {"Cr–C": 1.883}, "bond_order": 0.81, "relaxed_force_constant_N_per_m": 236, "ligand's_intrinsic_charge_e": -0.11, "ligand's_Bader_charge_e": -0.25, "electronic_energy_to_part_the_unrelaxed_fragments_kJ_per_mol": 189, "their_relaxation_afterwards_kJ_per_mol": {"the rest": -26, "the ligand": -2}}, "ceilings_on_the_rate": {"method": "A rough ceiling, as no path was searched: the equilibrium constant, times the rate at which the two products would rejoin if every collision of hard spheres 5 Å across did so, and at most kT/h. A barrier to rejoining, a change of spin or the need to line up makes the real rate lower, perhaps by powers of ten. It's the forward rate alone, in the high-pressure limit, so a small molecule at a reactor's pressure can be far slower, and a surface far faster. The rates aren't checked against measurements, and an error of 10 kJ/mol changes one 8-fold at 300 °C. The methods share their entropies, whose error can be tenfold too, and isn't in the spread.", "200 °C": {"log10_of_the_rate_per_s": {"ωB97M-V": 3.3, "PBE0-D3(BJ)": 1.2, "r²SCAN-D4": 0.5, "ωB97M(2)": 1.4, "CCSD(T)": 2.5}, "spread_across_methods_in_powers_of_ten": 2.8, "in_ωB97M-V": {"set_by": "the products' parting", "ΔH_kJ_per_mol": 133, "log10_of_the_prefactor_of_exp(−ΔH/RT)_per_s": 18.0}}, "300 °C": {"log10_of_the_rate_per_s": {"ωB97M-V": 5.9, "PBE0-D3(BJ)": 4.1, "r²SCAN-D4": 3.5, "ωB97M(2)": 4.3, "CCSD(T)": 5.2}, "spread_across_methods_in_powers_of_ten": 2.3, "in_ωB97M-V": {"set_by": "the products' parting", "ΔH_kJ_per_mol": 132, "log10_of_the_prefactor_of_exp(−ΔH/RT)_per_s": 17.9}}, "400 °C": {"log10_of_the_rate_per_s": {"ωB97M-V": 7.6, "PBE0-D3(BJ)": 6.2, "r²SCAN-D4": 5.6, "ωB97M(2)": 6.3, "CCSD(T)": 7.0}, "spread_across_methods_in_powers_of_ten": 2.0, "in_ωB97M-V": {"set_by": "the products' parting", "ΔH_kJ_per_mol": 132, "log10_of_the_prefactor_of_exp(−ΔH/RT)_per_s": 17.8}}}, "species": [{"species": "Cr(CO)5(NMe3)", "name": "pentacarbonyl(trimethylamine)chromium", "formula": "C8H9CrNO5", "spin": "singlet", "spins_tried": ["singlet", "triplet", "quintet"], "starts_relaxed": {"by the learned potential": 34, "by DFT, until clearly higher": 3}, "in_PBE0-D3(BJ)": {"bonds_to_the_centre": [{"ligand": "CO", "count": 1, "distances_Å": {"Cr–C": 1.83}, "bond_order": 0.97, "relaxed_force_constant_N_per_m": 308, "ligand's_intrinsic_charge_e": -0.11}, {"ligand": "CO", "count": 4, "distances_Å": {"Cr–C": 1.883}, "bond_order": 0.81, "relaxed_force_constant_N_per_m": 236, "ligand's_intrinsic_charge_e": -0.11}, {"ligand": "NMe3", "count": 1, "distances_Å": {"Cr–N": 2.273}, "bond_order": 0.24, "relaxed_force_constant_N_per_m": 86, "ligand's_intrinsic_charge_e": 0.19}], "angles_degrees": {"C–Cr–C": [87, 88, 89, 90, 91, 175, 176], "C–Cr–N": [90, 92, 93, 94, 178]}, "centre's_charge_e": {"intrinsic": 0.36, "Bader": 1.19}, "dipole_moment_D": 5.81, "highest_filled_level_eV": -6.39, "orbital_gap_eV": 4.75, "zero_point_energy_kJ_per_mol": 439.8, "entropy_at_298_K_J_per_mol_K": 556, "strongest_harmonic_infrared_bands_[cm⁻¹,km/mol]": [[705, 254], [726, 95], [2048, 4826], [2167, 129], [3018, 126]], "atoms_Å": "Cr 0.000 0.000 0.000; C -1.149 -0.880 -1.120; O -1.865 -1.435 -1.824; C 0.235 -1.633 0.906; O 0.314 -2.656 1.410; C 1.389 -0.425 -1.199; O 2.183 -0.710 -1.969; C -0.380 1.563 -0.977; O -0.672 2.467 -1.612; C -1.478 0.373 1.104; O -2.422 0.561 1.718; C 2.054 2.238 0.694; N 1.487 1.057 1.356; C 0.854 1.497 2.604; C 2.601 0.167 1.707; H 2.530 1.946 -0.240; H 2.801 2.717 1.339; H 1.266 2.956 0.479; H 0.440 0.638 3.130; H 0.051 2.197 2.384; H 1.588 1.992 3.254; H 2.229 -0.699 2.251; H 3.326 0.694 2.339; H 3.105 -0.175 0.805"}}, {"species": "Cr(CO)4(NMe3)", "name": "tetracarbonyl(trimethylamine)chromium", "formula": "C7H9CrNO4", "spin": "singlet", "spins_tried": ["singlet", "triplet", "quintet"], "starts_relaxed": {"by the learned potential": 58, "by DFT, until clearly higher": 6}, "in_PBE0-D3(BJ)": {"bonds_to_the_centre": [{"ligand": "CO", "count": 2, "distances_Å": {"Cr–C": 1.875}, "bond_order": 0.87, "relaxed_force_constant_N_per_m": 236, "ligand's_intrinsic_charge_e": -0.16}, {"ligand": "CO", "count": 1, "distances_Å": {"Cr–C": 1.804}, "bond_order": 1.13, "relaxed_force_constant_N_per_m": 322, "ligand's_intrinsic_charge_e": -0.14}, {"ligand": "CO", "count": 1, "distances_Å": {"Cr–C": 1.825}, "bond_order": 1.03, "relaxed_force_constant_N_per_m": 307, "ligand's_intrinsic_charge_e": -0.15}, {"ligand": "NMe3", "count": 1, "distances_Å": {"Cr–N": 2.161}, "bond_order": 0.26, "relaxed_force_constant_N_per_m": 109, "ligand's_intrinsic_charge_e": 0.18}], "angles_degrees": {"C–Cr–C": [85, 87, 91, 168], "C–Cr–N": [96, 108, 160]}, "centre's_charge_e": {"intrinsic": 0.42, "Bader": 1.16}, "dipole_moment_D": 7.56, "highest_filled_level_eV": -6.04, "orbital_gap_eV": 3.88, "zero_point_energy_kJ_per_mol": 414.4, "entropy_at_298_K_J_per_mol_K": 514, "strongest_harmonic_infrared_bands_[cm⁻¹,km/mol]": [[2006, 1224], [2020, 2136], [2028, 508], [2130, 230], [3017, 135]], "atoms_Å": "Cr 0.000 0.000 0.000; C 1.163 -1.145 0.921; O 1.813 -1.958 1.402; C -1.320 -1.150 0.434; O -2.170 -1.866 0.736; C 0.443 -0.990 -1.467; O 0.730 -1.607 -2.394; C -1.235 0.833 -1.138; O -2.019 1.203 -1.888; C 0.353 1.142 2.836; N 0.037 1.581 1.473; C 1.148 2.373 0.939; C -1.176 2.402 1.523; H 0.435 2.004 3.509; H 1.293 0.595 2.843; H -0.436 0.483 3.195; H 2.054 1.764 0.912; H 0.907 2.711 -0.071; H 1.346 3.256 1.559; H -1.052 3.230 2.233; H -1.393 2.807 0.538; H -2.016 1.785 1.839"}}, {"species": "CO", "name": "carbon monoxide", "formula": "CO", "smiles": "[C-]#[O+]", "spin": "singlet"}], "notes_on_the_results": {"doubts": ["The DFT code warned of Cr(CO)5(NMe3) in CCSD(T) (failed full ci check), so that method's value is less sure.", "The DFT code warned of Cr(CO)4(NMe3) in CCSD(T) (failed full ci check), so that method's value is less sure."]}, "run_times": ["search over shapes, conformers and spins, with the learned potential OrbMol-v2, 3 runs (2 to 24 atoms): 11 to 341 s each on 4 vCPUs (AMD EPYC, Intel Xeon).", "PBE0-D3(BJ) relaxations and vibrations, in the DFT code, 2 runs (22 to 24 atoms): 2,049 to 3,116 s each on 16 vCPUs (AMD EPYC, Intel Xeon).", "single points in four functionals, with PBE0's charges and bond orders, in the DFT code, 2 runs (22 to 24 atoms): 272 to 659 s each on 16 vCPUs (AMD EPYC).", "PBE0-D3(BJ) relaxations and vibrations, in the DFT code (2 atoms): 6 s on 4 vCPUs (AMD EPYC).", "single points in four functionals, with PBE0's charges and bond orders, in the DFT code (2 atoms): 9 s on 4 vCPUs (AMD EPYC).", "CCSD(T) in a triple-zeta basis, and MP2 in a quadruple-zeta one, in the DFT code, 2 runs (22 to 24 atoms): 48 to 71 s each on one H200.", "CCSD(T) in a triple-zeta basis, and MP2 in a quadruple-zeta one, in the DFT code (2 atoms): 3 s on 4 vCPUs (AMD EPYC).", "PBE0-D3(BJ) single points of the two unrelaxed fragments, in the DFT code (22 atoms): 72 s on 8 vCPUs (AMD EPYC)."]}